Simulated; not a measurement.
{"formula": "Ni2GaSi", "space_group": "P4/mmm", "property": "plasma frequency and Fermi velocity", "method": {"name": "r²SCAN", "program": "The DFT code and BoltzTraP2 26.3.1", "known_error": "In our tests on 28 metals, its plasma frequencies missed the measured ones by 13% in the median and were mostly too high, most of all in the magnets Fe and FeSn, at 1.7 and 2.6 times the measured."}, "notes": ["BoltzTraP2 interpolated the bands from 400 irreducible k-points. The sums over the Fermi surface are at 300 K, without spin–orbit coupling. The plasma frequency is Drude's, unscreened. All electrons are taken to have one mean free path λ, which isn't calculated. Correlations that make electrons heavier are left out."], "structure": {"cell": {"a": 2.784, "c": 5.886}, "sites": [["Ni", "2g", 0, 0, 0.2788], ["Ga", "1c", 0.5, 0.5, 0], ["Si", "1d", 0.5, 0.5, 0.5]], "relaxed_in": "r²SCAN", "starting_structure": "a calculated one from the Alexandria database"}, "values": {"plasma_frequency_eV": 6.24, "rms_fermi_velocity_1e5_m_per_s": 8.42, "resistivity_times_mean_free_path_1e-16_ohm_m2": 11.1, "lowest_plasma_frequency_eV": 5.21, "highest_plasma_frequency_eV": 6.69, "resistivity_times_mean_free_path_along_best_axis_1e-16_ohm_m2": 9.57, "resistivity_times_mean_free_path_along_worst_axis_1e-16_ohm_m2": 16.1}, "ground_state": {"method": "r²SCAN", "program": "dft", "energy_above_hull_meV_per_atom": 100, "magnetic_order": "none"}, "notes_on_the_results": {"notes": ["The plasma frequency is 6.69 eV in the ab plane and 5.21 along c, with a root mean square of 6.24. On their own k-mesh, these sums have 0.24 states per eV and atom at the Fermi level.", "The resistivity times λ is 9.57 × 10⁻¹⁶ Ω m² in the ab plane and 16.1 along c, with a harmonic mean of 11.1."]}, "run_times": {"this_property": ["r²SCAN single point with band energies, 3 runs (4 atoms, 968 k-points): from 7 s (bands at 164 k-points) to 10 s (bands at 320 k-points) on 4 vCPUs (AMD EPYC), summing to 24 s.", "BoltzTraP2, band interpolation and Boltzmann transport, 2 runs (4 atoms, 3 bands): 9 s (164 irreducible k-points) and 11 s (400 irreducible k-points) on 4 vCPUs (Intel Xeon).", "Together these used 2.9 vCPU-minutes."]}}